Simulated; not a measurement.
{"subject": "Segregation of F to the coincidence interface of Ir(111) with bcc Ta(110)", "series": ["Guests at the coincidence interface of Ir(111) with bcc Ta(110), in which the guest changes", "F at the interfaces of Ir (fcc), in which the other material or the faces that meet changes"], "method": "Plane-wave PAW r²SCAN, at a cutoff of 570 eV, with no spin–orbit coupling, zero-point energy or entropy. The periodic cell has 112 sites and one guest for every 0.77 nm² of the interface, 8.2 Å from its images. Its size is fixed, and its second interface, whose atoms are held, is 13.4 Å away across the Ir. The learned potential PET-MAD proposed forms at the interface from 72 starts. r²SCAN relaxed 6 of those forms, mostly the likeliest to be lowest. The perfect crystal, in a cell of 108 sites, was searched likewise. The starts had the guest both on sites and in holes, and an atom that it replaces goes to the perfect crystal. A guest beside a vacancy wasn't tried, and a large one may lie lower there. Nor was it tried on the sites of the Ta or inside that, where it may lie lower. Relaxations ran to 0.015 eV/Å, looser than the program's default, on 5 k-points with a Gaussian smearing of 0.25 eV. Each energy is a single point on 33 k-points, at a smearing of 0.15 eV, with a search for lower electronic states, extrapolated to no smearing. In those the program solves a few k-points and interpolates to the rest, which isn't its default, and the search's trials take a coarser mesh. The other cells' meshes are about as dense. The other methods are such single points on r²SCAN's lowest structures, scaled to their own volume of Ir: PBEsol (510 eV, lengths × 0.9959) and RPBE (510 eV, lengths × 1.011). Neighbours are an element's atoms up to 1.25 times as far as its nearest. A segregation energy is a form's energy less that of the guest's lowest form in the perfect crystal, so a negative one means that the interface binds it. Whether the guest would dissolve or precipitate isn't tested.", "known_errors": "In our tests on 6 cases at interfaces, twice the area moved the lowest segregation energy by 0.04 eV on average (8% of the mean size, and at most 0.11 eV), and the change in the work of separation by 0.07 eV on average (8% of the mean size, and at most 0.18 eV). Harder searches on other potentials found a form over 0.05 eV lower, in the bulk or at the interface, in none of 20 random cases, and on the faces in 4 of 20. None of those tests had a compound wire or SiO2. ", "lab_check": "Too few measurements could be compared to pass or fail our segregation energies at interfaces. Against the only one, a loosely measured enthalpy at Al's interface with Al₂O₃, r²SCAN bound the guest too weakly, by 57% of the measured size.", "clean_interface": {"method": "r²SCAN", "surface_cells_of_wire_and_partner": [6, 5], "angle_between_their_shortest_lattice_vectors_deg": 19.5, "wire_strain_percent": 0, "partner_principal_strains_percent": [0.8, -1.3], "wire_thickness_A": 13.4, "partner_thickness_A": 9.3, "wire_atoms_in_a_full_layer": 12, "wire_atoms_added_at_the_interface": 0, "wires_outer_layers": [{"atoms": 12, "spacing_from_the_partners_first_layer_A": 2.3}], "pairs_across_the_interface": {"Ir-Ta": {"shortest_A": 2.51, "within_3.73_A": {"pairs_per_nm2": 52.1, "mean_A": 3.0}}}, "work_of_separation_J_m2": 5.7, "work_of_parting_one_layer_within_the_wire_J_m2": 3.67, "found_by": "learned potentials' searches over translations and the number of the wire's atoms, with the lowest forms relaxed in r²SCAN. The orientation and termination were chosen, and the interface was kept sharp."}, "in_the_perfect_crystal": [{"form": "in place of Ir", "r²SCAN": {"site_without_the_guest": {"neighbours": "12 Ir at a mean 2.72 Å", "Voronoi_volume_A3": 14.2}, "guest_off_that_site_A": 0.55, "guest_to_neighbours_A": {"Ir": [2.35, 2.35, 2.35, 2.79, 2.79, 2.79, 2.79, 2.79, 2.79]}, "guest_Voronoi_volume_A3": 14.2, "largest_move_of_the_host_A": 0.06, "guest_Bader_charge_e": -0.66}}], "at_the_interface": [{"form": "interstitial, 1.4 Å from the plane, towards the Ta", "such_places_per_nm2": 2.6, "r²SCAN": {"nearest_site_of_the_clean_cell_A": 1.72, "guest_to_neighbours_A": {"Ta": [2.06, 2.08, 2.16, 2.28, 2.44]}, "guest_Voronoi_volume_A3": 12.1, "largest_move_of_the_host_A": 0.36, "guest_Bader_charge_e": -0.87, "segregation_energy_eV": -3.47}}, {"form": "interstitial, 1.5 Å from the plane, towards the Ta", "such_places_per_nm2": 2.6, "r²SCAN": {"nearest_site_of_the_clean_cell_A": 1.6, "guest_to_neighbours_A": {"Ta": [2.07, 2.08, 2.16, 2.29, 2.33]}, "guest_Voronoi_volume_A3": 11.9, "largest_move_of_the_host_A": 0.48, "guest_Bader_charge_e": -0.87, "segregation_energy_eV": -3.37}}, {"form": "interstitial, 1.5 Å from the plane, towards the Ta", "such_places_per_nm2": 2.6, "r²SCAN": {"nearest_site_of_the_clean_cell_A": 1.61, "guest_to_neighbours_A": {"Ta": [2.06, 2.07, 2.16, 2.33, 2.39]}, "guest_Voronoi_volume_A3": 12.0, "largest_move_of_the_host_A": 0.46, "guest_Bader_charge_e": -0.87, "segregation_energy_eV": -3.35}}, {"form": "in place of Ir, on the plane", "such_places_per_nm2": 2.6, "r²SCAN": {"site_without_the_guest": {"neighbours": "9 Ir at a mean 2.73 Å and 3 Ta at a mean 2.85 Å", "Voronoi_volume_A3": 14.7}, "guest_off_that_site_A": 1.15, "guest_to_neighbours_A": {"Ta": [2.04, 2.14, 2.16], "Ir": [2.71, 2.92, 3.0, 3.01, 3.06, 3.24]}, "guest_Voronoi_volume_A3": 14.4, "largest_move_of_the_host_A": 0.15, "guest_Bader_charge_e": -0.79, "segregation_energy_eV": -2.16}}], "lowest_form": {"segregation_energy_eV": {"r²SCAN": -3.47, "PBEsol": -3.43, "RPBE": -3.01}, "agreement": "The methods agree on the sign. In r²SCAN, PBEsol and RPBE the interface binds the guest. They span 0.46 eV, or 13% of the largest."}, "structure": {"about": "The lowest form at the interface, relaxed in r²SCAN, in Å, from the guest outwards. The interface is normal to z.", "cell": [[-4.078, 7.063, 0.0], [-6.797, -7.063, 0.0], [-0.947, -0.616, 22.764]], "atoms": "F 0.00 0.00 0.00; Ta -1.86 0.78 -0.44; Ta 1.80 -0.98 -0.38; Ta 0.00 -0.07 2.16; Ta 1.07 1.99 -0.27; Ta -1.01 -2.20 -0.31; Ir -1.20 0.04 -2.77; Ir 1.50 0.14 -2.69; Ir 0.18 -2.27 -2.59; Ta -0.54 2.75 2.09; Ta 2.47 1.33 2.09; Ir 0.06 2.46 -2.53; Ta -2.46 -1.47 2.07; Ta 0.54 -2.88 2.07; Ta -3.01 1.34 2.08; Ta 3.02 -1.50 2.08; Ta -2.01 3.43 -0.29; Ta 3.94 0.73 -0.28; Ta -4.01 -0.88 -0.29; Ir -2.59 -2.22 -2.56; Ir -2.63 2.42 -2.62; Ir 2.85 -2.25 -2.58; Ir 2.80 2.38 -2.58; Ta -1.53 0.66 4.39; Ir -3.92 0.16 -2.61; Ta 1.52 -0.78 4.41; Ta 0.40 4.85 -0.30; Ta 3.42 3.48 -0.30; Ta 0.94 2.05 4.37; Ta -0.95 -2.15 4.38; Ir 0.13 0.90 -4.89; Ta 1.90 4.16 2.07; Ir 4.25 0.01 -2.67; Ta -0.40 -5.02 -0.25; Ta -1.90 -4.29 2.09; Ir -1.21 -1.52 -4.89; Ir 1.50 -1.47 -4.88; Ir -1.32 -4.58 -2.55; Ir -2.57 0.86 -4.91; Ir 1.56 4.77 -2.60; Ir 2.88 0.85 -4.88; Ta -5.45 -0.07 2.07; Ta 3.93 0.65 4.37; Ta -3.93 -0.76 4.38; Ta -2.03 3.47 4.41; Ir -1.26 3.23 -4.87; Ir 1.48 3.21 -4.84; Ir 0.11 -3.85 -4.85; Ir -3.94 -1.46 -4.86; Ta 0.41 4.89 4.37; Ta -3.39 -3.59 4.40; Ta -0.42 -4.99 4.37; Ir -2.61 -3.82 -4.86; Ta -0.02 -0.06 6.73; Ir 0.14 -0.70 -7.08; Ta 2.35 1.42 6.69; Ta -0.51 2.70 6.72; Ta 0.55 -2.78 6.72; Ta -2.39 -1.49 6.73; Ir -1.22 1.66 -7.09; Ir 0.16 5.54 -4.88; Ir 1.50 1.65 -7.08; Ta -3.09 1.42 6.69; Ta 3.04 -1.49 6.73; Ir -2.58 -0.71 -7.08; Ir 2.86 -0.71 -7.08; Ir -1.23 -3.07 -7.08; Ir 1.48 -3.06 -7.08; Ir -1.23 -6.18 -4.85; Ir 0.13 3.99 -7.08; Ta 1.91 4.28 6.72; Ta -1.87 -4.37 6.72; Ir 4.21 1.66 -7.07; Ir 2.84 4.01 -7.07; Ta -5.46 -0.06 6.73; Ir 0.13 -5.41 -7.08; Ir 0.60 1.07 9.00; Ir -0.79 -1.37 8.99; Ir -2.07 1.00 8.95; Ir 1.85 -1.30 9.00; Ir -1.22 0.09 -9.29; Ir 1.51 0.08 -9.29; Ir 0.13 -2.27 -9.28; Ir 0.14 2.43 -9.29; Ir 3.37 1.00 8.95; Ir 1.50 6.36 -7.07; Ir -0.84 3.45 9.09; Ir -3.59 -1.30 9.00; Ir 0.55 -3.77 9.04; Ir 1.91 3.30 9.04; Ir -2.59 -2.28 -9.29; Ir -2.59 2.43 -9.29; Ir 2.85 -2.28 -9.28; Ir 2.86 2.43 -9.29; Ir -2.20 -3.61 9.09; Ir -3.93 0.08 -9.29; Ir 4.22 0.09 -9.28; Ir -1.22 -4.64 -9.29; Ir 1.49 4.79 -9.28; Ir 0.57 5.69 8.99; Ir -0.76 -5.99 9.00; Ir -0.78 0.22 11.27; Ir 1.92 0.26 11.24; Ir 0.55 -2.13 11.27; Ir 0.53 2.62 11.29; Ir -2.19 -2.08 11.29; Ir -2.16 2.58 11.27; Ir -3.51 0.25 11.24; Ir 3.25 -2.08 11.29; Ir 3.28 2.58 11.27; Ir -0.83 -4.45 11.28; Ir 4.66 0.22 11.27; Ir 1.90 4.93 11.27"}, "run_times": ["relaxations with the learned potential PET-MAD, which propose the guest's sites, 2 runs (108 to 112 atoms): 100 to 310 s each on 16 vCPUs (AMD EPYC, Intel Xeon).", "r²SCAN relaxation, 16 runs (108 to 113 atoms): 135 to 2,403 s each on 8 vCPUs (AMD EPYC, Intel Xeon).", "r²SCAN single point, with a search for lower electronic states, in the DFT code, 6 runs (108 to 113 atoms): 302 to 3,194 s each on 16 vCPUs (AMD EPYC, Intel Xeon, Intel Xeon 6975P-C).", "r²SCAN single point, with a search for lower electronic states, in the DFT code (108 atoms): 50 s on one H100.", "PBEsol stresses of the perfect crystal, for its lattice, in the DFT code (1 atoms): 5 s on 16 vCPUs (AMD EPYC).", "PBEsol single point, with a search for lower electronic states, in the DFT code, 3 runs (108 to 112 atoms): 22 to 30 s each on one H200.", "RPBE stresses of the perfect crystal, for its lattice, in the DFT code (1 atoms): 5 s on 16 vCPUs (AMD EPYC).", "RPBE single point, with a search for lower electronic states, in the DFT code, 2 runs (108 to 112 atoms): 25 to 30 s each on one H200.", "RPBE single point, with a search for lower electronic states, in the DFT code (108 atoms): 30 s on one H100.", "PBEsol single point, with a search for lower electronic states, in the DFT code (113 atoms): 749 s on 16 vCPUs (Intel Xeon 6975P-C).", "RPBE single point, with a search for lower electronic states, in the DFT code (113 atoms): 699 s on 16 vCPUs (Intel Xeon 6975P-C)."]}